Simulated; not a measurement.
{"formula": "ZnSc4Se3", "space_group": "Cmmm", "property": "electric field gradients and quadrupole couplings", "method": {"name": "r²SCAN", "program": "dft", "known_error": "In our tests on 74 crystals, 83 quadrupole couplings of various elements lay typically 10% from the measured ones, and within 25% four times in five, though small ones can be far off."}, "notes": ["The gradients are for atoms at rest. Vzz is the tensor's principal value of largest size. A coupling is the size of eQVzz/h, for the isotope's tabulated quadrupole moment Q (Stone, IAEA, INDC(NDS)-0833, 2021). A site's number counts its element's sites in the structure's order."], "caution": "Some of these results are doubtful; see the notes after them.", "structure": {"cell": {"a": 7.914, "b": 10.969, "c": 3.767}, "sites": [["Zn", "2a", 0, 0, 0], ["Sc", "4h", 0.2442, 0, 0.5], ["Sc", "4i", 0, 0.2416, 0], ["Se", "2b", 0.5, 0, 0], ["Se", "4f", 0.25, 0.25, 0.5]], "relaxed_in": "r²SCAN", "starting_structure": "a calculated one from the Alexandria database"}, "values": {"sites": {"Zn": {"Vzz_1e21_V_per_m2": 4.88, "asymmetry": 0.09, "isotope": "67Zn", "quadrupole_coupling_size_MHz": 14.4, "highest_NQR_line_MHz": 4.31}, "Sc1": {"Vzz_1e21_V_per_m2": 1.44, "asymmetry": 0.05, "Vzz_axis": "along b (towards a neighbouring Se)", "isotope": "45Sc", "quadrupole_coupling_size_MHz": 7.67, "highest_NQR_line_MHz": 1.64}, "Sc2": {"Vzz_1e21_V_per_m2": -1.82, "asymmetry": 0.34, "Vzz_axis": "along b (along its bonds to Se and Zn)", "isotope": "45Sc", "quadrupole_coupling_size_MHz": 9.68, "highest_NQR_line_MHz": 2.05}, "Se1": {"Vzz_1e21_V_per_m2": 3.41, "asymmetry": 0.02}, "Se2": {"Vzz_1e21_V_per_m2": 2.26, "asymmetry": 0.05}}}, "ground_state": {"method": "r²SCAN", "program": "dft", "energy_above_hull_meV_per_atom": 45, "magnetic_order": "none"}, "notes_on_the_results": {"notes": ["At Zn, Se1 and Se2, a coarser mesh of k-points may change the gradient by up to a quarter, or by 0.04 × 10²¹ V/m² where it is small."]}, "run_times": {"this_property": ["r²SCAN single point with electric field gradients, 2 runs (8 atoms): 15 s (1,152 k-points) and 21 s (2,496 k-points) on 16 vCPUs."]}}